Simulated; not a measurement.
{"formula": "Hg4BeSe5", "space_group": "I-4", "property": "point defect", "of": {"defect": "Li on Be's site"}, "method": {"name": "HSE06 supercell at one k-point, with the atoms held where r²SCAN+rVV10 left them after a search in PBEsol, and corrected for its size", "program": "VASP 6.6.1, with our DFT code for the band gap and the permittivities, and pydefect 0.10.1 for the correction"}, "notes": ["Charges from +1 to −1 were calculated, in a supercell of 50 atoms whose images lie 11.1 Å apart. There, at one mean-value k-point, away from Γ, VASP relaxed eight defect structures with PBEsol, and then, with r²SCAN+rVV10, the best at each charge that the defect held. A relaxation stops, often at its first step in the second functional, once it is predicted to gain under 4 meV more in the first or 8 meV in the second, and that gain is counted. One that runs out of steps may have up to 50 meV left. The size correction (after Kumagai and Oba) uses a static permittivity of 18.8 to 20.0 by axis, from our DFT code's perturbation theory with r²SCAN. That functional gives this crystal a direct gap of only 0.16 eV, so the permittivity is a rough one, from a coarse k-mesh that avoids the points of high symmetry.", "This Li has no valence electron left to give once the defect's charge is −1, so at +1 the further holes are on the host's atoms. Only the nearest neighbours are listed, so longer bonds may be left out.", "The remaining notes are on the crystal's structure and ground state.", "With spin–orbit coupling a gap in r²SCAN+rVV10 is usually too narrow, so it needn't be nearer the real one than the gap without."], "caution": "Some of these results are doubtful; see the notes after them.", "structure": {"cell": {"a": 9.336, "c": 5.957}, "sites": [["Hg", "8g", 0.1011, 0.2874, 0.4983], ["Be", "2a", 0, 0, 0], ["Se", "2c", 0, 0.5, 0.25], ["Se", "8g", 0.0843, 0.8201, 0.789]], "relaxed_in": "r²SCAN+rVV10", "starting_structure": "a calculated one, made by putting other elements into a structure from the Materials Project or the Crystallography Open Database and relaxing it with the learned potential PET-OMat"}, "values": {"host_band_gap_eV": 0.62, "stable_charges": [1, -1], "further_charges_may_be_stable": true, "transition_levels": [{"charges": "+1/-1", "above_valence_band_eV": 0.06, "below_conduction_band_eV": 0.56}]}, "ground_state": {"method": "r²SCAN+rVV10", "program": "our DFT code", "energy_above_hull_meV_per_atom": 35, "magnetic_order": "none"}, "notes_on_the_results": {"notes": ["VASP then ran HSE06 on three of the defect's structures and on the perfect cell, with the atoms held. Those are the states that were stable in r²SCAN or might become so, and the hybrid hasn't tested any other charge. The valence-band top is the perfect cell's highest level, moved by r²SCAN's step from its k-point to the true top, and the gap of 0.6 eV is HSE06's by our DFT code. Spin–orbit coupling is left out, and may narrow that gap by up to a few tenths of an eV.", "As the Fermi level rises through the gap, the defect's charge goes from +1 to −1. (+1/−1) lies 0.06 eV above the valence-band top and 0.56 eV below the conduction-band bottom. It takes more than one electron at once, but there the charge 0 lies 0.04 eV higher by a hydrogen-like estimate, so near that a negative U isn't shown.", "Counting from the valence-band top, the study from r²SCAN+rVV10's energies, in the same gap, has (0/−1) shallow, about 0.014 eV from the valence-band top by a hydrogen-like model.", "At a charge of −1, it has 4 Se at 2.42 Å, where Be had 4 Se at 2.24 Å. At a charge of +1, it has 4 Se at 2.34 to 2.49 Å, where Be had 4 Se at 2.24 Å, and lies 0.6 Å off the site, and 2 Se atoms have moved 0.7 to 0.8 Å off their sites, and two Se have formed a bond of 2.41 Å.", "In HSE06 some of the charge is in a band at a charge of 0, so that state is left out.", "These further numbers aren't settled. A state at a charge of 0 isn't counted, since some of the charge is in a band. If it is counted, then by HSE06's own states, at +1, 0 and −1, (0/−1) lies 0.12 eV above the valence-band top. The energy of so spread a hole depends on the cell. At its one k-point, the perfect crystal's highest filled level lies 0.15 eV below the valence-band top, and the hole gains up to 0.10 eV by exchange with itself.", "A charge of 0 came out stable in r²SCAN, and here its energy is only an estimate, so the level that skips it may be false.", "The level (+1/−1) lies so near the valence-band top that the charge +1 may not be stable.", "The remaining notes are on the crystal's structure and ground state.", "In r²SCAN+rVV10, a gap as narrow as this crystal's is often half the real one, or less."], "on_the_method": {"known_error": "Only two deep acceptors' levels were checked, which were 0.06 and 0.13 eV deeper than measured."}}, "run_times": {"this_property": ["Our DFT code, r²SCAN single point, 2 runs (10 atoms): 8 s (32 k-points) and 15 s (160 k-points) on 4 vCPUs (AMD EPYC).", "Our DFT code, r²SCAN single point with band energies (10 atoms, 96 k-points, bands at 91 k-points): 10 s on 16 vCPUs (AMD EPYC).", "Our DFT code, r²SCAN single point with band energies, 2 runs (10 atoms, 96 k-points, bands at 3 k-points): 10 s each on 4 vCPUs (AMD EPYC).", "Our DFT code, HSE06 single point (10 atoms, 81 k-points): 86 s on 16 vCPUs (Intel Xeon).", "Our DFT code, HSE06 single point with band energies (10 atoms, 81 k-points, bands at 3 k-points): 81 s on 16 vCPUs (AMD EPYC).", "Our DFT code, r²SCAN single point with band energies (10 atoms, 81 k-points, bands at 4 k-points): 15 s on 4 vCPUs (Intel Xeon 6975P-C).", "Our DFT code, r²SCAN DFPT permittivity and Born charges with their ground state (10 atoms, 45 k-points): 12 min on 4 vCPUs (Intel Xeon 6975P-C).", "Our DFT code, r²SCAN DFPT Γ-point phonons with their ground state (10 atoms, 45 k-points): 93 min on 4 vCPUs (AMD EPYC).", "pydefect, finite-size charge corrections, 9 runs: 2 to 3 s each on 4 vCPUs, summing to 19 s.", "Its runs, timed or not, include those on the perfect crystal, and the semilocal search for the defect's structures."]}}